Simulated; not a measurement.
{"formula": "Ag5(AsO4)Se", "space_group": "P4/nmm", "property": "electronic permittivity and Born charges", "method": {"name": "HSE06 perturbation theory, with the ions held, on the structure from r²SCAN", "program": "dft", "known_error": "In our tests of HSE06 on 19 crystals without moments, the electronic permittivity was typically 2% from the measured one, and at worst 35% too low."}, "notes": ["The indices and the reflectance, at normal incidence, hold well below the gap and above the vibrations, and the polarisability is by Clausius and Mossotti's relation. A single permittivity is a mean over directions, and the single index and the reflectance follow from the mean electronic permittivity. The principal indices are listed lowest first, and the birefringence is their spread.", "Tensors have x along a and y in the plane of a and b, and a Born tensor is that of the atom at its site's listed position, with a row for each direction of the field. An element's sites are numbered in the structure's order.", "The structure's stability wasn't tested in HSE06.", "The remaining notes are on the crystal's structure and ground state.", "r²SCAN puts Cu's and Ag's filled d levels too high, so such a compound's gap is typically 0.8 to 1.5 eV too narrow, and can close."], "caution": "Some of these results are doubtful; see the notes after them.", "structure": {"origin_choice": 2, "cell": {"a": 7.018, "c": 7.299}, "sites": [["Ag", "2c", 0.25, 0.25, 0.0299], ["Ag", "8j", 0.0346, 0.0346, 0.3056], ["As", "2a", 0.75, 0.25, 0], ["O", "8i", 0.25, 0.5525, 0.8654], ["Se", "2c", 0.25, 0.25, 0.5016]], "relaxed_in": "r²SCAN", "starting_structure": "a guess, made by putting other elements into another crystal's structure, and relaxing or resizing it with learned potentials"}, "values": {"electronic_permittivity": 5.67, "refractive_index": 2.38, "principal_refractive_indices": [2.288, 2.426, 2.426], "birefringence": 0.138, "reflectance_below_the_gap": 0.167, "electronic_polarisability_Å3_per_formula_unit": 26.1, "electronic_permittivity_tensor": [[5.89, 0, 0], [0, 5.89, 0], [0, 0, 5.23]], "born_charges_e": [{"site": "Ag1", "mean": 1.48, "tensor": [[1.41, 0, 0], [0, 1.41, 0], [0, 0, 1.62]]}, {"site": "Ag2", "mean": 1.23, "tensor": [[1.32, 0.22, 0.21], [0.22, 1.32, 0.21], [0.21, 0.21, 1.04]]}, {"site": "As", "mean": 3.53, "tensor": [[3.56, 0, 0], [0, 3.56, 0], [0, 0, 3.48]]}, {"site": "O", "mean": -2.1, "tensor": [[-1.99, 0, 0], [0, -2.22, -0.52], [0, -0.31, -2.08]]}, {"site": "Se", "mean": -1.53, "tensor": [[-1.83, 0, 0], [0, -1.83, 0], [0, 0, -0.93]]}]}, "ground_state": {"method": "r²SCAN", "program": "dft", "energy_above_hull_meV_per_atom": 0, "magnetic_order": "none"}, "notes_on_the_results": {"notes": ["Those differ slightly, which adds to the error of any difference between the runs, and can by itself fail a check.", "The field's k-mesh was a little too coarse. So HSE06's response is corrected by two thirds of the change that r²SCAN shows from that mesh to a converged one, since HSE06's electronic permittivity changed by about that share in our tests. Uncorrected, the mean electronic permittivity is 5.53.", "Where the gap without exact exchange is narrow or closed, as it is here, HSE06's electronic permittivity can be far off."]}, "run_times": {"this_property": ["HSE06 single point (22 atoms, 3×3×3 k-mesh): 26 s on 16 vCPUs (Intel Xeon).", "HSE06 DFPT permittivity and Born charges with their ground state (22 atoms, 3×3×3 k-mesh): 15 min on 32 vCPUs (Intel Xeon).", "r²SCAN DFPT permittivity and Born charges with their ground state (22 atoms, 3×3×3 k-mesh): 64 s on 16 vCPUs (AMD EPYC).", "r²SCAN DFPT permittivity and Born charges with their ground state (22 atoms, 108 k-points, further k-points of its own for the field's response): 3.2 min on 16 vCPUs (Intel Xeon).", "Together these used 9.1 vCPU-hours."]}}